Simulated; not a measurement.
{"formula": "Pb3Mg3(TeO6)(PO4)2", "space_group": "P321", "property": "effective masses", "method": {"name": "r²SCAN without spin–orbit coupling or phonons, as the bare bands' conductivity masses, averaged over each edge's carriers at 300 K", "program": "The DFT code and BoltzTraP2 26.3.1", "known_error": "Without spin–orbit coupling, masses in compounds of Tl, Pb, Bi, Po or At can be far off, and in our tests on two lead chalcogenides were about four times the measured ones or more."}, "notes": ["A carrier's mass is the harmonic mean over directions.", "The distance to the next band is the least at one k-point, among the states within 0.1 eV of the edge.", "Spin–orbit coupling on its heavy atoms can change the masses markedly.", "Coordinates of k are in the reciprocal axes of the conventional cell.", "The remaining notes are on the crystal's structure and ground state.", "The gap in r²SCAN is typically 20 to 30% too narrow, by our tests.", "With spin–orbit coupling a gap in r²SCAN is usually too narrow, so it needn't be nearer the real one than the gap without."], "values": {"electron_mass_mₑ": 0.54, "electron_masses_by_direction_mₑ": {"in the ab plane": 0.56, "along c": 0.51}, "electron_density_of_states_mass_mₑ": 0.53, "effective_density_of_conduction_states_at_300_K_per_cm3": 9.8e+18, "conduction_bottom_at": "A", "distance_to_the_next_conduction_band_eV": 1.23, "hole_mass_mₑ": 2.9, "hole_masses_by_direction_mₑ": {"in the ab plane": 2.5, "along c": 4.0}, "hole_density_of_states_mass_mₑ": 3.8, "effective_density_of_valence_states_at_300_K_per_cm3": 1.9e+20, "valence_top_at": "near k = (0, 0, 0.17)", "distance_to_the_next_valence_band_eV": 0.0}, "structure": {"cell": {"a": 8.426, "c": 5.217}, "sites": [["Pb", "3e", 0.4026, 0, 0], ["Mg", "3f", 0.7493, 0, 0.5], ["P", "2d", "1/3", "2/3", 0.5472], ["Te", "1a", 0, 0, 0], ["O", "2d", "1/3", "2/3", 0.2542], ["O", "6g", 0.0878, 0.213, 0.2147], ["O", "6g", 0.1954, 0.7199, 0.6576]], "relaxed_in": "r²SCAN", "starting_structure": "a measured one from the Crystallography Open Database"}, "ground_state": {"method": "r²SCAN", "program": "dft", "energy_above_hull_meV_per_atom": 0, "magnetic_order": "none"}, "run_times": {"this_property": ["r²SCAN single point with band energies, 5 runs (23 atoms, 36 k-points): from 12 s (bands at 31 k-points) to 64 s (bands at 320 k-points) on 16 vCPUs (AMD EPYC), summing to 3.0 min.", "r²SCAN single point with band energies (23 atoms, 36 k-points, bands at 1 k-point): 18 s on 4 vCPUs (AMD EPYC).", "BoltzTraP2, band interpolation and Boltzmann transport (23 atoms, 6 bands, 207 irreducible k-points): 3 s on 4 vCPUs (AMD EPYC).", "Together these used 50 vCPU-minutes."]}}